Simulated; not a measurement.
{"title": "an adsorbed NbO taking Cl from the terrace, and leaving as NbOCl, on Nb(110) with 6 Cl on the cell's terrace", "sort": "a metal adatom's uptake of a ligand, and its desorption", "process": "chemical etching, by neutral molecules or atoms in a vacuum, with no ions, light or solvent", "equation": "*NbO + *Cl → NbOCl(g)", "notation": "A star marks an atom or group that is bound to the metal, and (g) one molecule in the gas. The adatom is written with every ligand that touches it, whether or not that also touches the terrace.", "surface": "Nb(110), with one Nb adatom as *NbO, and 6 further Cl on the terrace in each cell (4.9 per nm²). A learned potential relaxed 240 arrangements, and DFT 3 of the lowest that have just those ligands on the adatom, a further Cl near it and a whole terrace. The lowest that kept those ligands and the terrace in DFT is used, and another form may be lower.", "series": [{"series": "A metal's adatom takes a ligand from the terrace and desorbs (the element that it takes: Cl; the atoms of that element that it already has: 0; its other ligands, which are O atoms: 1; the atoms of that element on the cell's terrace: 6)", "what_changes": "the metal and its face", "here": "Nb on Nb(110)"}, {"series": "A metal's adatom takes a ligand from the terrace and desorbs (the metal and its face: Nb on Nb(110); the element that it takes: Cl; its other ligands, which are O atoms: 1; the atoms of that element on the cell's terrace: 6)", "what_changes": "the atoms of that element that it already has", "here": 0}, {"series": "A metal's adatom takes a ligand from the terrace and desorbs (the metal and its face: Nb on Nb(110); the element that it takes: Cl; the atoms of that element that it already has: 0; its other ligands, which are O atoms: 1)", "what_changes": "the atoms of that element on the cell's terrace", "here": 6}], "method": {"slab": "The slab was cut from the bulk crystal, with 4 atomic layers. The lowest 2 are held at the bulk's places. For this record DFT relaxed all but the 32 held atoms of the slab's 72 (Nb₆₅OCl₆), in a periodic cell of 11.41 by 11.41 Å at 109° (1.23 nm²) that is 22.5 Å high.", "dft": "Plane-wave PAW DFT, with a cutoff of 540 eV (around which the plane waves fade out), a 3×3 mesh of k-points centred on Γ, Gaussian smearing of 0.2 eV and a dipole correction. Each gas is one molecule in a box, at the same cutoff. Structures were converged on r²SCAN+rVV10's own forces, to 0.03 eV/Å unless a doubt says otherwise, by our optimiser, in which a learned potential only chooses the next point. Each energy is then a single point with a search for lower electronic states, magnetic ones included. The values in rev-vdW-DF2 and RPBE are such single points on r²SCAN+rVV10's structures, and not those methods' own minima or saddles. RPBE has no dispersion term, so can put a state that dispersion binds, as it does a large adsorbed molecule, far too high.", "search": "Paths were searched with the potential PET-MAD (PET-MAD-S 1.6, learned from r²SCAN without spin), with D3(BJ) added. From 6 choices of reacting atoms it relaxed 387 poses with the bonds half made, tried to climb from 23 of them to saddles, and drove the bonds from 40 other starts, and found 56 paths, repeats included. The choices were of these sorts: with Cl pulled along the terrace; with Cl pulled off the terrace. 8 of the lowest paths were then tried in DFT. The record gives the lowest, preferring those without side reactions. Each saddle has a negative curvature in DFT, and was followed down on both sides. A lower path, or another reaction altogether, may exist. Beside those counts, a second search from 56 new starts, with another learned potential, offered DFT two further paths. Lastly, a learned potential tried 181 hops, turns and uptakes, in search of a lower route, with any minima that the terrace's symmetry or an exchange of like atoms relates taken as one. That gave none that DFT confirmed as clearly lower.", "zero_point_terms": "They are harmonic, from the vibrations of 8 atoms at and around the reacting bonds, with all the others held."}, "known_errors": ["This sort of step hasn't been checked against measurements. In a related check of 14 measured bonds of H, O, Cl and I atoms to metals, r²SCAN+rVV10 overbound by a mean 12% (28% in the four with a halogen), where RPBE erred by 5%.", "In 25 such steps whose site and path were searched again, from other seeds and harder, the barrier moved by a mean 0.09 eV (16%). It fell by 0.1 to 0.2 eV in four, and rose by 0.1 to 0.5 eV in six. ", "Energies are electronic ones, extrapolated to no smearing, with no zero-point, thermal or entropy terms and no spin–orbit coupling. They hold for this slab and coverage, and the slab's size wasn't varied for this case.", "The adatom stands for one that a step edge, an ion or earlier etching has supplied, and the cost of making it isn't included. Real metals often etch through a thicker reacted layer, or as dimers and trimers, which weren't calculated."], "doubts": ["The leaving molecule has an open shell, for which semilocal DFT without spin–orbit coupling is less sure. That bears only on the energies to the gas."], "reacting_bonds": {"mechanism_searched": "The adatom binds one more Cl, which may also stay bound to the terrace. The path ends at the adsorbed NbOCl, if that has a minimum, and the desorption is then given only as an energy.", "bonds_to_form": ["Nb65–Cl71"], "bonds_free_to_break_or_stay": ["Nb55–Cl71", "Nb56–Cl71"]}, "outcome": "Two saddles were found on the path. The step's largest rise is from the path's end to the products apart. The barrier's saddle is that of the approach across the terrace, with the new bond's atoms still 4.3 Å apart. At the path's end the new ligand is on 3 terrace atoms.", "values": [{"quantity": "barrier", "definition": "The energy of saddle 1 less that of the surface before the step. It's the path's largest rise from a minimum to a later saddle.", "eV": {"r²SCAN+rVV10": 0.43, "rev-vdW-DF2": 0.35, "RPBE": 0.32}, "agreement": "The slab's 2 methods with dispersion span 0.08 eV, or 19% of r²SCAN+rVV10's value.", "zero_point_term_to_add_eV": {"r²SCAN+rVV10": -0.01}}, {"quantity": "reverse barrier", "definition": "The energy of saddle 1 less that of the path's end. It's the largest such rise on the way back from the path's end, from a minimum that has the new bond, and before any clearly lower one that lacks it.", "eV": {"r²SCAN+rVV10": 0.56, "rev-vdW-DF2": 0.53, "RPBE": 0.4}, "agreement": "The slab's 2 methods with dispersion span 0.03 eV, or 5% of r²SCAN+rVV10's value.", "zero_point_term_to_add_eV": {"r²SCAN+rVV10": -0.02}}, {"quantity": "largest rise", "definition": "Each method's own largest rise from one state to a later one, between the reactants and the products, among the states that it calculated. In r²SCAN+rVV10 it's from the path's end to the products apart.", "eV": {"r²SCAN+rVV10": 5.74, "rev-vdW-DF2": 5.46, "RPBE": 3.72}, "agreement": "The slab's 2 methods with dispersion span 0.28 eV, or 5% of r²SCAN+rVV10's value.", "zero_point_term_to_add_eV": {"r²SCAN+rVV10": -0.04}}, {"quantity": "reaction energy", "definition": "The energy of the products apart less that of the surface before the step. It's negative where the step releases energy. The surface after is the lowest of 3 relaxed forms.", "eV": {"r²SCAN+rVV10": 5.6, "rev-vdW-DF2": 5.28, "RPBE": 3.63}, "agreement": "The slab's 2 methods with dispersion agree on the sign, and span 0.32 eV, or 6% of r²SCAN+rVV10's value. RPBE, without dispersion, has the same sign as r²SCAN+rVV10.", "zero_point_term_to_add_eV": {"r²SCAN+rVV10": -0.04}}, {"quantity": "reaction energy before anything leaves", "definition": "The energy of the path's end less that of the surface before the step. The path's end may not be the adsorbed product's lowest form.", "eV": {"r²SCAN+rVV10": -0.14, "rev-vdW-DF2": -0.17, "RPBE": -0.08}, "agreement": "The slab's 2 methods with dispersion agree on the sign, and span 0.03 eV, or 21% of r²SCAN+rVV10's value. RPBE, without dispersion, has the same sign as r²SCAN+rVV10.", "zero_point_term_to_add_eV": {"r²SCAN+rVV10": 0.0}}, {"quantity": "desorption energy of what leaves", "definition": "The energy of the products apart less that of the path's end. It includes the surface's relaxation afterwards, and no barrier to it was searched for. The path's end may not be the adsorbed product's lowest form.", "eV": {"r²SCAN+rVV10": 5.74, "rev-vdW-DF2": 5.46, "RPBE": 3.72}, "agreement": "The slab's 2 methods with dispersion agree on the sign, and span 0.28 eV, or 5% of r²SCAN+rVV10's value. RPBE, without dispersion, has the same sign as r²SCAN+rVV10.", "zero_point_term_to_add_eV": {"r²SCAN+rVV10": -0.04}}], "rate_constants": {"about": "log₁₀ of rates in s⁻¹ over one saddle at one site, by harmonic transition-state theory. Each takes its method's energies, and r²SCAN+rVV10's quantum vibrations of the atoms that the zero-point terms cover, with those under 50 cm⁻¹ raised to that. The spread is that of the methods with dispersion. It isn't the whole error, since tunnelling, other paths, anharmonic motion and the other atoms' entropy are left out. None is given where a barrier is too low for the theory, or from a molecule that the method binds by under 3kT. They haven't been checked against measurements, and aren't rates of growth or etching.", "tables": [{"of": "From the surface before the step over saddle 1. The products lie above this saddle, so the whole step can be far slower.", "rates": [{"celsius": 25, "log10_per_second": {"r²SCAN+rVV10": 5.6, "rev-vdW-DF2": 6.8, "RPBE": 7.5}, "spread_in_decades": 1.2}, {"celsius": 250, "log10_per_second": {"r²SCAN+rVV10": 8.7, "rev-vdW-DF2": 9.4, "RPBE": 9.8}, "spread_in_decades": 0.7}, {"celsius": 600, "log10_per_second": {"r²SCAN+rVV10": 10.4, "rev-vdW-DF2": 10.8, "RPBE": 11.0}, "spread_in_decades": 0.4}]}, {"of": "Backwards from the path's end over saddle 1.", "rates": [{"celsius": 25, "log10_per_second": {"r²SCAN+rVV10": 3.5, "rev-vdW-DF2": 4.0, "RPBE": 6.2}, "spread_in_decades": 0.5}, {"celsius": 250, "log10_per_second": {"r²SCAN+rVV10": 7.5, "rev-vdW-DF2": 7.9, "RPBE": 9.1}, "spread_in_decades": 0.4}, {"celsius": 600, "log10_per_second": {"r²SCAN+rVV10": 9.7, "rev-vdW-DF2": 9.9, "RPBE": 10.6}, "spread_in_decades": 0.2}]}]}, "notes": ["In the surface after the step the other adsorbed Cl atoms are in the lowest arrangement that was relaxed for this record, so the energies to the gas include their rearranging.", "A separate search found no form of the adsorbed product that lies more than 0.05 eV below the path's end in r²SCAN+rVV10.", "In rev-vdW-DF2 the atoms' moments differ much from r²SCAN+rVV10's in the surface before the step and saddle 1.", "In RPBE the atoms' moments differ much from r²SCAN+rVV10's in the surface before the step and saddle 1."], "states": {"about": "All of these are r²SCAN+rVV10's, unless a key names another method. An atom's number is its place in the cell, and a bonded neighbour is any atom within about 1.3 times the sum of the covalent radii, which at a saddle can be a mere contact. Energies count from the surface before the step, with any arriving gas far away. An imaginary wavenumber is from DFT's curvature along a direction that the optimiser's model gave, so its size is a lower limit. Atoms' moments are Hirshfeld's. Where a molecule has no bound empty level, its LUMO is a state of its box. A d band's centre is taken from 10 eV below the Fermi level to 5 eV above. The dipole is the whole cell's, and is positive where its positive end is on top.", "in_order": [{"state": "the surface before the step", "is": "a minimum", "energy_eV": 0.0, "lengths_Å": {"Nb65–Cl71": 5.13, "Nb55–Cl71": 2.58, "Nb56–Cl71": 2.6}, "bonded_neighbours_Å": {"Nb55": "Cl71 2.58, Cl72 2.64, 10 Nb at 2.79 to 3.40", "Nb56": "Cl71 2.60, Cl69 2.60, 10 Nb at 2.78 to 3.35", "Nb65": "O66 2.10, Nb50 2.52, Nb61 2.59, Nb49 2.91, Nb62 2.99", "Cl71": "Nb51 2.56, Nb55 2.58, Nb56 2.60"}, "bader_charges_e": {"Nb55": 0.39, "Nb56": 0.37, "Nb65": 0.34, "Cl71": -0.71}, "moments_muB": {"cell": 0.52, "Nb55": 0.0, "Nb56": -0.01, "Nb65": 0.76, "Cl71": 0.0}, "work_function_eV": 3.92, "d_band_centres_from_the_fermi_level_eV": {"Nb55": 0.58, "Nb56": 0.42, "Nb65": 0.5}, "dipole_e_Å": 0.54}, {"state": "the path's start", "is": "a minimum", "energy_eV": 0.0, "lengths_Å": {"Nb65–Cl71": 5.14, "Nb55–Cl71": 2.58, "Nb56–Cl71": 2.59}}, {"state": "saddle 1", "is": "a saddle", "energy_eV": 0.43, "lengths_Å": {"Nb65–Cl71": 4.25, "Nb55–Cl71": 2.54, "Nb56–Cl71": 3.45}, "angles_deg": {"Nb55–Cl71–Nb65": 103, "Nb56–Cl71–Nb65": 142}, "imaginary_wavenumber_per_cm": 104, "bonded_neighbours_Å": {"Nb55": "Cl71 2.54, Cl72 2.75, 10 Nb at 2.76 to 3.44", "Nb56": "Cl69 2.60, Cl68 3.00, 10 Nb at 2.76 to 3.35", "Nb65": "O66 2.07, Nb50 2.55, Nb61 2.56, Nb49 2.94, Nb62 3.03", "Cl71": "Nb51 2.51, Nb55 2.54"}, "bader_charges_e": {"Nb55": 0.36, "Nb56": 0.25, "Nb65": 0.37, "Cl71": -0.72}, "moments_muB": {"cell": 0.6, "Nb55": 0.02, "Nb56": -0.01, "Nb65": 0.79, "Cl71": 0.01}, "work_function_eV": 3.94, "dipole_e_Å": 0.53}, {"state": "intermediate 1", "is": "a minimum", "energy_eV": 0.1, "lengths_Å": {"Nb65–Cl71": 3.5, "Nb55–Cl71": 2.63, "Nb56–Cl71": 4.09}, "other_bonds_since_the_reactants": "Nb50–Cl71 formed"}, {"state": "saddle 2", "is": "a saddle", "energy_eV": 0.14, "lengths_Å": {"Nb65–Cl71": 2.86, "Nb55–Cl71": 3.03, "Nb56–Cl71": 4.46}, "angles_deg": {"Nb55–Cl71–Nb65": 123, "Nb56–Cl71–Nb65": 149}, "imaginary_wavenumber_per_cm": 56, "bonded_neighbours_Å": {"Nb55": "Cl72 2.66, Cl71 3.03, 10 Nb at 2.73 to 3.34", "Nb56": "Cl69 2.59, 10 Nb at 2.73 to 3.41", "Nb65": "O66 2.08, Nb50 2.47, Nb61 2.65, Nb49 2.89, Nb62 3.01, Cl71 2.86", "Cl71": "Nb50 2.60, Nb51 2.63, Nb65 2.86, Nb55 3.03"}, "bader_charges_e": {"Nb55": 0.24, "Nb56": 0.16, "Nb65": 0.5, "Cl71": -0.75}, "moments_muB": {"cell": 0.2, "Nb55": 0.01, "Nb56": 0.0, "Nb65": 0.27, "Cl71": 0.0}, "work_function_eV": 3.95, "dipole_e_Å": 0.53, "other_bonds_since_the_reactants": "Nb50–Cl71 formed"}, {"state": "the path's end", "is": "a minimum", "energy_eV": -0.14, "lengths_Å": {"Nb65–Cl71": 2.57, "Nb55–Cl71": 4.17, "Nb56–Cl71": 5.24}, "bonded_neighbours_Å": {"Nb55": "Cl72 2.57, 10 Nb at 2.70 to 3.41", "Nb56": "Cl69 2.57, 10 Nb at 2.70 to 3.43", "Nb65": "O66 2.05, Nb61 2.51, Nb50 2.59, Nb49 2.90, Nb62 3.07, Cl71 2.57", "Cl71": "Nb65 2.57, Nb51 2.66, Nb50 2.67, Nb62 2.70"}, "bader_charges_e": {"Nb55": 0.19, "Nb56": 0.14, "Nb65": 0.56, "Cl71": -0.77}, "work_function_eV": 3.92, "dipole_e_Å": 0.54, "other_bonds_since_the_reactants": "Nb50–Cl71 and Nb62–Cl71 formed"}, {"state": "the surface after the step", "is": "a minimum", "bonded_neighbours_Å": {"Nb55": "Cl69 2.53, 10 Nb at 2.74 to 3.47", "Nb56": "10 Nb at 2.70 to 3.30"}, "bader_charges_e": {"Nb55": 0.1, "Nb56": -0.02}, "work_function_eV": 4.32, "dipole_e_Å": 0.26}, {"state": "the leaving gas", "is": "a molecule of NbOCl", "lengths_Å": {"Nb65–Cl71": 2.31}, "bonded_neighbours_Å": {"Nb65": "O66 1.69, Cl71 2.31", "Cl71": "Nb65 2.31"}, "bader_charges_e": {"Nb65": 1.51, "Cl71": -0.63}, "moments_muB": {"molecule": 2.0, "Nb65": 2.0}, "homo_lumo_gap_eV": {"r²SCAN+rVV10": 1.45}}]}, "structures": {"about": "Positions in Å of the reacting groups and the atoms that hold them, with the vacuum along +z. The minima and saddles are r²SCAN+rVV10's. The slab is periodic in its plane, so two bonded atoms may be printed a cell apart.", "the path's start": "Nb49 3.85 5.34 12.95; Nb50 2.85 8.04 12.79; Nb51 1.85 10.74 12.98; Nb55 4.83 10.80 13.02; Nb56 3.85 13.41 13.08; Nb61 0.87 5.44 12.74; Nb62 -0.03 8.08 12.98; Nb64 2.00 2.85 13.06; Nb65 1.96 6.69 14.72; O66 2.28 4.67 14.23; Cl71 3.27 11.65 14.90", "saddle 1": "Nb49 3.85 5.35 12.95; Nb50 2.85 8.02 12.88; Nb51 1.81 10.82 12.92; Nb55 4.84 10.83 13.03; Nb56 3.84 13.41 13.04; Nb61 0.88 5.42 12.75; Nb62 -0.04 8.04 12.96; Nb64 1.99 2.84 13.05; Nb65 1.92 6.60 14.77; O66 2.32 4.64 14.24; Cl71 3.22 10.64 14.99", "saddle 2": "Nb49 3.86 5.36 12.97; Nb50 2.88 8.05 12.81; Nb51 1.85 10.82 12.94; Nb55 4.77 10.80 13.04; Nb56 3.82 13.36 13.00; Nb61 0.88 5.41 12.75; Nb62 -0.06 7.98 12.95; Nb64 1.99 2.86 13.09; Nb65 2.03 6.75 14.73; O66 2.27 4.74 14.28; Cl71 2.84 9.48 14.98", "the path's end": "Nb49 3.84 5.33 12.95; Nb50 2.89 7.99 12.88; Nb51 1.93 10.79 12.95; Nb55 4.74 10.85 12.91; Nb56 3.79 13.37 12.98; Nb61 0.86 5.41 12.76; Nb62 -0.08 8.08 13.03; Nb64 1.97 2.79 13.07; Nb65 1.91 6.51 14.77; O66 2.28 4.56 14.24; Cl71 1.56 9.05 14.93"}, "run_times": ["search for an adatom's site with the learned potential PET-MAD and D3(BJ), 2 runs (72 atoms): 309 to 343 s each on 16 vCPUs (Intel Xeon).", "r²SCAN+rVV10 relaxation, with the learned potential PET-MAD choosing the steps, 4 runs (69 to 72 atoms): 174 to 333 s each on 16 vCPUs (AMD EPYC).", "r²SCAN+rVV10 single point, with a search for lower electronic states, 4 runs (69 to 72 atoms): 900 to 2,169 s each on 16 vCPUs (AMD EPYC).", "r²SCAN+rVV10 relaxations of a molecule in the DFT code, from several shapes and spins (3 atoms): 824 s on 8 vCPUs (AMD EPYC).", "starts for a second search with the learned potential PET-MAD and D3(BJ), 2 runs (72 atoms): 173 to 255 s each on 8 vCPUs (AMD EPYC, Intel Xeon).", "searches for saddles and their ends with a learned potential, and not DFT, 7 runs (72 atoms): 23 to 97 s each on one shared H100.", "single points on a second search's paths with the learned potential PET-MAD and D3(BJ), 2 runs (72 atoms): 39 to 44 s each on 4 vCPUs (AMD EPYC, Intel Xeon).", "search for the step's paths with the learned potential PET-MAD and D3(BJ), 2 runs (72 atoms): 1,123 to 1,133 s each on 16 vCPUs (AMD EPYC, Intel Xeon).", "r²SCAN+rVV10 relaxation, with the learned potential PET-MAD choosing the steps, 6 runs (69 to 72 atoms): 289 to 606 s each on 32 vCPUs (AMD EPYC, Intel Xeon).", "r²SCAN+rVV10 single point, with a search for lower electronic states, 11 runs (69 to 72 atoms): 249 to 1,154 s each on 32 vCPUs (AMD EPYC, Intel Xeon).", "r²SCAN+rVV10 search for saddles and their ends in the DFT code, with the learned potential PET-MAD choosing the steps (72 atoms): 10,393 s on 32 vCPUs (Intel Xeon).", "relaxations with the learned potential PET-MAD and D3(BJ) (69 atoms): 337 s on 8 vCPUs (AMD EPYC).", "r²SCAN+rVV10 relaxation of a molecule in the DFT code, with the learned potential PET-MAD choosing the steps, 2 runs (3 atoms): 119 to 122 s each on 8 vCPUs (AMD EPYC, Intel Xeon).", "r²SCAN+rVV10 single point of a molecule in the DFT code, with a search for lower electronic states, 2 runs (3 atoms): 86 to 87 s each on 8 vCPUs (AMD EPYC).", "rev-vdW-DF2 single point of a molecule in the DFT code, with a search for lower electronic states (3 atoms): 34 s on 8 vCPUs (AMD EPYC).", "RPBE single point of a molecule in the DFT code, with a search for lower electronic states (3 atoms): 18 s on 8 vCPUs (AMD EPYC).", "rev-vdW-DF2 single point, with a search for lower electronic states (72 atoms): 146 s on 32 vCPUs (AMD EPYC).", "RPBE single point, with a search for lower electronic states (72 atoms): 168 s on 32 vCPUs (AMD EPYC).", "rev-vdW-DF2 single points on 4 structures in the DFT code, with a search for lower electronic states (72 atoms): 769 s on 32 vCPUs (AMD EPYC).", "RPBE single points on 4 structures in the DFT code, with a search for lower electronic states (72 atoms): 571 s on 32 vCPUs (AMD EPYC).", "r²SCAN+rVV10 force constants by finite differences in the DFT code (69 atoms): 1,155 s on 16 vCPUs (AMD EPYC).", "r²SCAN+rVV10 force constants by finite differences in the DFT code, 4 runs (72 atoms): 1,787 to 2,528 s each on 32 vCPUs (AMD EPYC, Intel Xeon).", "r²SCAN+rVV10 force constants by finite differences in the DFT code (3 atoms): 124 s on 8 vCPUs (AMD EPYC).", "rev-vdW-DF2 single point, with a search for lower electronic states (72 atoms): 293 s on 16 vCPUs (AMD EPYC).", "RPBE single point, with a search for lower electronic states (72 atoms): 328 s on 16 vCPUs (Intel Xeon).", "relaxations with a learned potential, and not DFT (72 atoms): 1 s on one shared H100.", "r²SCAN+rVV10 rough relaxation of a proposed saddle across its mode in the DFT code, with the learned potential PET-MAD choosing the steps, 3 runs (72 atoms): 576 to 640 s each on 32 vCPUs (AMD EPYC 9755, Intel Xeon 6975P-C)."]}